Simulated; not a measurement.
{"series": "Capture at the levels of Fe_Ga–Zn_Ga in β-Ga₂O₃", "what_changes": "the charge", "about": "These values are gathered from the members' own records, and the series may have further members that aren't given here. A pair of members is compared in the methods that have both. The methods disagree on it if two put it in opposite orders, each by more than any stated margin, and it's otherwise too close to tell if one is within that margin. Signs are counted likewise. A percentage is null where the mean size is within the margin. Agreement between methods doesn't show that they're right.", "quantities": [{"quantity": "the level above the valence band, in eV", "methods_and_checks": ["DFT, in supercells of 120 to 224 sites, with the screened hybrid HSE06, r²SCAN with 1/ε∞ of exact exchange (DD-r²SCAN), the middle-range hybrid HISS and plain r²SCAN. Each has its own band edges and its own curves, along the line between the two charges' minima. A small v is a vacancy. HSE06's levels passed their lab check, missing 55 measured ones, mostly in Si, Ge and GaN, by 0.13 eV on average (10% of the gap), while HISS's and r²SCAN's failed it. HSE06's differences within a host missed by 0.14 eV, nearly their own mean size, its only three in oxides were about 0.4 eV too shallow, and no gate oxide or silicon nitride was checked."], "members": [{"member": "(+2/+1)", "note": "It lies on site 1 of Ga's 2 kinds (4 O at a mean 1.84 Å in the crystal) and site 2 of Ga's 2 kinds (6 O at a mean 2.00 Å in the crystal). Its own record has further notes. It's outside the gap in r²SCAN.", "HSE06": 0.37, "DD-r²SCAN": 1.09, "HISS": 0.9, "r²SCAN": -0.27}, {"member": "(+1/0)", "note": "It lies on site 1 of Ga's 2 kinds (4 O at a mean 1.84 Å in the crystal) and site 2 of Ga's 2 kinds (6 O at a mean 2.00 Å in the crystal). Its own record has further notes.", "HSE06": 0.66, "DD-r²SCAN": 0.89, "HISS": 0.8, "r²SCAN": 0.57}, {"member": "(0/-1)", "note": "It lies on site 1 of Ga's 2 kinds (4 O at a mean 1.84 Å in the crystal) and site 2 of Ga's 2 kinds (6 O at a mean 2.00 Å in the crystal).", "HSE06": 1.3, "DD-r²SCAN": 1.57, "r²SCAN": 1.12}]}, {"quantity": "the mean of the two charges' relaxation energies, in eV", "methods_and_checks": ["DFT, in supercells of 120 to 224 sites, with the screened hybrid HSE06, r²SCAN with 1/ε∞ of exact exchange (DD-r²SCAN), the middle-range hybrid HISS and plain r²SCAN. Each has its own band edges and its own curves, along the line between the two charges' minima. A small v is a vacancy. These missed their lab check: 20 in HSE06, mostly in GaN, were too large by 0.17 eV on average (53% of their mean), as an offset and not a factor, though changes within a host were good to 28%."], "members": [{"member": "(+2/+1)", "note": "It lies on site 1 of Ga's 2 kinds (4 O at a mean 1.84 Å in the crystal) and site 2 of Ga's 2 kinds (6 O at a mean 2.00 Å in the crystal). Its own record has further notes. HSE06's, DD-r²SCAN's and r²SCAN's rest on an extended curve. In HSE06, DD-r²SCAN and HISS Fe_Ga–Zn_Ga(+1) changes its electronic state on the way to the conduction band, probably as its remaining hole hops to the carrier's atom.", "HSE06": 1.16, "DD-r²SCAN": 1.29, "HISS": 1.38}, {"member": "(+1/0)", "note": "It lies on site 1 of Ga's 2 kinds (4 O at a mean 1.84 Å in the crystal) and site 2 of Ga's 2 kinds (6 O at a mean 2.00 Å in the crystal). Its own record has further notes. r²SCAN's rests on an extended curve.", "HSE06": 1.01, "DD-r²SCAN": 0.92, "HISS": 1.09, "r²SCAN": 0.92}, {"member": "(0/-1)", "note": "It lies on site 1 of Ga's 2 kinds (4 O at a mean 1.84 Å in the crystal) and site 2 of Ga's 2 kinds (6 O at a mean 2.00 Å in the crystal).", "HSE06": 1.08, "DD-r²SCAN": 1.01, "HISS": 1.17, "r²SCAN": 0.97}]}, {"quantity": "the classical barrier to capturing an electron, in eV, where the level is in the gap and the curves give one under 2.5", "methods_and_checks": ["DFT, in supercells of 120 to 224 sites, with the screened hybrid HSE06, r²SCAN with 1/ε∞ of exact exchange (DD-r²SCAN), the middle-range hybrid HISS and plain r²SCAN. Each has its own band edges and its own curves, along the line between the two charges' minima. A small v is a vacancy. These missed their lab check: half of 16 in HSE06 were 0.12 to 2.3 eV where the measured activation energy is under 0.09, so a high one doesn't show that the real capture is slow."], "members": [{"member": "(+2/+1)", "note": "It lies on site 1 of Ga's 2 kinds (4 O at a mean 1.84 Å in the crystal) and site 2 of Ga's 2 kinds (6 O at a mean 2.00 Å in the crystal). Its own record has further notes. HSE06's is 0.8 to 1.6, by whether the extension is straight or follows the carrier's eigenvalue, whose 0.8 is usually the nearer. HISS's rests on an extended curve. In HSE06 and HISS Fe_Ga–Zn_Ga(+1) changes its electronic state on the way to the conduction band, probably as its remaining hole hops to the carrier's atom."}, {"member": "(+1/0)", "note": "It lies on site 1 of Ga's 2 kinds (4 O at a mean 1.84 Å in the crystal) and site 2 of Ga's 2 kinds (6 O at a mean 2.00 Å in the crystal). Its own record has further notes. HSE06's, HISS's and r²SCAN's rest on an extended curve."}, {"member": "(0/-1)", "note": "It lies on site 1 of Ga's 2 kinds (4 O at a mean 1.84 Å in the crystal) and site 2 of Ga's 2 kinds (6 O at a mean 2.00 Å in the crystal)."}]}, {"quantity": "the classical barrier to capturing a hole, in eV, where the level is in the gap and the curves give one under 2.5", "methods_and_checks": ["DFT, in supercells of 120 to 224 sites, with the screened hybrid HSE06, r²SCAN with 1/ε∞ of exact exchange (DD-r²SCAN), the middle-range hybrid HISS and plain r²SCAN. Each has its own band edges and its own curves, along the line between the two charges' minima. A small v is a vacancy. These missed their lab check: half of 16 in HSE06 were 0.12 to 2.3 eV where the measured activation energy is under 0.09, so a high one doesn't show that the real capture is slow."], "members": [{"member": "(+2/+1)", "note": "It lies on site 1 of Ga's 2 kinds (4 O at a mean 1.84 Å in the crystal) and site 2 of Ga's 2 kinds (6 O at a mean 2.00 Å in the crystal). Its own record has further notes.", "DD-r²SCAN": 0.0, "HISS": 0.04}, {"member": "(+1/0)", "note": "It lies on site 1 of Ga's 2 kinds (4 O at a mean 1.84 Å in the crystal) and site 2 of Ga's 2 kinds (6 O at a mean 2.00 Å in the crystal). Its own record has further notes. DD-r²SCAN's and r²SCAN's rest on an extended curve.", "HSE06": 0.02, "DD-r²SCAN": 0.0, "HISS": 0.01, "r²SCAN": 0.03}, {"member": "(0/-1)", "note": "It lies on site 1 of Ga's 2 kinds (4 O at a mean 1.84 Å in the crystal) and site 2 of Ga's 2 kinds (6 O at a mean 2.00 Å in the crystal). HSE06's, DD-r²SCAN's, HISS's and r²SCAN's rest on an extended curve.", "HSE06": 0.05, "HISS": 0.07, "r²SCAN": 0.03}]}]}